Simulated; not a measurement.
{"formula": "As2O3", "space_group": "P2_1/c", "property": "Seebeck coefficient against doping and temperature", "of": {"carriers": "electrons"}, "method": {"name": "Boltzmann equation at a constant relaxation time, on r²SCAN's bands with spin–orbit coupling and without rVV10", "program": "The DFT code and BoltzTraP2 26.3.1", "known_error": "In our only tests with gaps over 1 eV in r²SCAN, on three oxides and TiCoSb, whose gaps reach 2.2 eV, it fell short of all 14 measured coefficients, typically by a third. Our checks add no k-points between the lines that a note describes, so a value can occasionally be off by several times what they show, above all where many bands cross near an edge, as in a supercell."}, "notes": ["Each mass is that of one parabolic band with as many electrons and the same conductivity or Seebeck coefficient.", "The values without an axis are for grains of all orientations side by side. In so low a symmetry the axes are the conductivity's principal ones, which are found anew at each doping and temperature.", "While one sign of carrier conducts, the coefficient depends on how the relaxation time changes with energy, and not on its length. The second set of values has scattering in proportion to the density of states, which in doped crystals missed measurements by more, nearly always falling short, and sometimes had the wrong sign.", "The highest power factor is sought among the dopings of 10¹⁷ to 10²¹ per cm³ that give the coefficient the carriers' own sign, and leave the Fermi level within 0.5 eV of the gap.", "Doping only moves the Fermi level in the static crystal's bands, which is crude at 10²¹ per cm³. Phonon drag and polarons are left out, and whether the crystal can be so doped or so heated isn't calculated.", "The remaining notes are on the crystal's structure and ground state.", "A real form can lie above another if it is made at high pressure or temperature. DFT can also misrank two forms, as r²SCAN puts rutile above anatase, and hcp Co above bcc.", "The gap in r²SCAN+rVV10 is typically 20 to 30% too narrow, by our tests."], "caution": "The crystal's structure or ground state is in some doubt; see the notes after the results.", "structure": {"cell": {"a": 8.027, "b": 4.553, "c": 10.67, "beta": 124.91}, "sites": [["As", "4e", 0.0542, 0.2282, 0.3755], ["As", "4e", 0.4208, 0.673, 0.3057], ["O", "4e", 0.0958, 0.611, 0.8145], ["O", "4e", 0.1675, 0.6377, 0.1314], ["O", "4e", 0.4606, 0.0525, 0.2865]], "relaxed_in": "r²SCAN+rVV10", "starting_structure": "a measured one from the Crystallography Open Database"}, "values": {"net_doping_per_cm3": [1e+18, 1e+19, 1e+20, 1e+21], "seebeck_coefficient_microvolt_per_K": {"300 K": [-575, -378, -194, -73], "600 K": [-684, -487, -293, -126], "900 K": [-742, -544, -347, -163]}, "seebeck_coefficient_with_scattering_by_density_of_states_microvolt_per_K": {"300 K": [-510, -313, -132, -12], "600 K": [-606, -408, -215, -59], "900 K": [-668, -470, -275, -104]}, "seebeck_coefficient_by_axis_microvolt_per_K": {"best conducting": {"300 K": [-579, -382, -198, -79], "600 K": [-690, -492, -298, -130], "900 K": [-745, -547, -350, -165]}, "second": {"300 K": [-567, -370, -187, -50], "600 K": [-665, -467, -273, -104], "900 K": [-720, -521, -325, -142]}, "third": {"300 K": [-575, -378, -196, -82], "600 K": [-698, -500, -307, -145], "900 K": [-761, -563, -366, -183]}}, "conductivity_over_relaxation_time_1e18_per_ohm_m_s": {"300 K": [0.027, 0.26, 2.6, 20], "600 K": [0.022, 0.21, 2.1, 17], "900 K": [0.017, 0.17, 1.7, 15]}, "conductivity_over_relaxation_time_by_axis_1e18_per_ohm_m_s": {"best conducting": {"300 K": [0.045, 0.45, 4.3, 36], "600 K": [0.038, 0.38, 3.7, 31], "900 K": [0.031, 0.31, 3.1, 27]}, "second": {"300 K": [0.023, 0.23, 2.2, 14], "600 K": [0.017, 0.17, 1.6, 12], "900 K": [0.013, 0.12, 1.2, 9.6]}, "third": {"300 K": [0.012, 0.12, 1.1, 9.2], "600 K": [0.0098, 0.098, 0.96, 8.4], "900 K": [0.0086, 0.086, 0.85, 7.8]}}, "fermi_level_above_the_conduction_band_bottom_eV": {"300 K": [-0.11, -0.05, 0.03, 0.15], "600 K": [-0.28, -0.16, -0.04, 0.12], "900 K": [-0.48, -0.3, -0.12, 0.09]}, "conductivity_mass_in_electron_masses": {"300 K": [1.1, 1.1, 1.1, 1.4], "600 K": [1.3, 1.3, 1.3, 1.6], "900 K": [1.6, 1.6, 1.6, 1.9]}, "seebeck_mass_in_electron_masses": {"300 K": [1.9, 1.9, 2.0, 2.5], "600 K": [2.2, 2.2, 2.2, 2.4], "900 K": [2.3, 2.3, 2.3, 2.3]}, "highest_power_factor_over_relaxation_time_1e10_W_per_m_K2_s": {"300 K": 12, "600 K": 28, "900 K": 40}, "doping_at_that_power_factor_per_cm3": {"300 K": 5e+20, "600 K": 7e+20, "900 K": 9e+20}, "seebeck_coefficient_at_that_power_factor_microvolt_per_K": {"300 K": -101, "600 K": -153, "900 K": -172}, "gap_of_these_bands_eV": 3.67}, "ground_state": {"method": "r²SCAN+rVV10", "program": "dft", "energy_above_hull_meV_per_atom": 7, "magnetic_order": "none"}, "notes_on_the_results": {"notes": ["The bands have a gap of 3.67 eV, against a gap of 3.68 eV without spin–orbit coupling.", "Within 0.3 eV of their bottom, the conduction bands have minima at a point near k = (0.5, 0.31, 0) (2 valleys) and at the zone-boundary point k = (0.5, 0.5, −0.5) (one valley, 0.22 eV higher). Here k is in the reciprocal axes of the conventional cell. Valleys with a barrier of under 15 meV between them count as one. Where two bands cross, the interpolation can make the crossing look like a valley.", "The sums count the calculated bands' states within 1.2 eV of the band edges, with BoltzTraP2's limit on the Fermi function's argument (fd._FD_XMAX) set to 60. For the second set, our script finds the mean squared velocity at each energy in bins of 0.005 meV, on up to eight randomly shifted k-meshes.", "BoltzTraP2 interpolated the bands from 624 k-points that symmetry leaves distinct, and misses further points near the edges by about 1 meV. The crystal's lattice planes lie up to 8.7 Å apart, so each k-point near a band edge was put on a line of 12 across the zone, at right angles to those planes. As a check, the sums were repeated with lines of half as many, and with a Fourier series that is smoother from one line to the next, each time with other random shifts. That changes the given tables of Seebeck coefficients and conductivities by 3% or less, with a coefficient's size taken as at least 86 μV/K and at most 500.", "The remaining notes are on the crystal's structure and ground state.", "The crystal lies 7 meV per atom above another structure of this formula, a measured one (COD 9009693) in space group P2_1/c too but with its atoms arranged differently."]}, "run_times": {"this_property": ["r²SCAN single point, 2 runs (20 atoms): 7 s (32 k-points) and 23 s (120 k-points) on 4 vCPUs.", "r²SCAN single point with band energies (20 atoms, 32 k-points, bands at 93 k-points): 8 s on 16 vCPUs (AMD EPYC).", "r²SCAN single point with band energies (20 atoms, 32 k-points, bands at 28 k-points): 29 s on 4 vCPUs (Intel Xeon Platinum 8488C).", "r²SCAN+SOC single point with band energies, 4 runs (20 atoms, 32 k-points): from 14 s (bands at 12 k-points) to 78 s (bands at 116 k-points) on 16 vCPUs (AMD EPYC), summing to 3.1 min.", "r²SCAN+SOC single point with band energies, 2 runs (20 atoms, 32 k-points): 3.0 min (bands at 193 k-points) and 5.2 min (bands at 192 k-points) on 16 vCPUs (Intel Xeon).", "BoltzTraP2, band interpolation and Boltzmann transport, 3 runs (20 atoms, 11 bands): from 17 s (624 irreducible k-points) to 19 s (340 irreducible k-points) on 4 vCPUs (AMD EPYC), summing to 54 s.", "BoltzTraP2, band interpolation and search for valleys (20 atoms, 11 bands, 245 irreducible k-points): 4 s on 4 vCPUs (AMD EPYC).", "Together these used 3.2 vCPU-hours."]}}